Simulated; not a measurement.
{"formula": "TeSe2", "space_group": "P-3m1", "property": "one free layer's structure and bands, and the energy to peel it off the crystal", "method": {"name": "r²SCAN+rVV10, with HSE06 for the gap that is marked so", "program": "dft", "known_error": "In our tests its exfoliation energies lay within the wide scatter of measurements for three crystals and 35% under the one measurement for a fourth, the gaps of 11 monolayers were on average a fifth narrower than tunnelling spectra give on a substrate (which itself narrows them), and the ionisation energies of three dichalcogenides were within 0.15 eV of the usual values on a substrate, so that with the narrow gaps their affinities came out 0.4 to 0.6 eV too large, while wide-gap BN's ionisation energy was 1.5 eV too small. Those tests were all without HSE06."}, "notes": ["The layer's other figures leave out spin–orbit coupling.", "The shortest contact between the crystal's layers is Se–Se.", "The layer was relaxed with about 14 Å of vacuum between its images, keeping its symmetry, and wasn't tested for distortions or unstable vibrations. Its cell is converged to about 0.3% by its stress, with any steps made between relaxations in fixed cells.", "The space group and the ground state are the bulk crystal's, as are the sizes of the errors in the later notes, though their warnings about the method hold for the layer too.", "The remaining notes are on the crystal's structure and ground state.", "With spin–orbit coupling a gap in r²SCAN+rVV10 is usually too narrow, so it needn't be nearer the real one than the gap without."], "caution": "Some of these results are doubtful; see the notes after them.", "structure": {"free_layer": {"layer_group_in_its_standard_setting": "p-3m1", "cell": {"a": 3.93, "b": 3.93, "gamma": 120.0}, "columns": ["element", "x", "y", "height_Å"], "atoms": [["Te", 0.0, 0.0, 0.0], ["Se", 0.3333, 0.6667, -1.659], ["Se", 0.6667, 0.3333, 1.659]], "relaxed_in": "r²SCAN+rVV10"}, "bulk_crystal": {"cell": {"a": 3.944, "c": 6.107}, "sites": [["Te", "1a", 0, 0, 0], ["Se", "2d", "1/3", "2/3", 0.2727]], "relaxed_in": "r²SCAN+rVV10", "starting_structure": "a calculated one from the Alexandria database"}}, "values": {"exfoliation_energy_meV_per_Å2": 20.6, "exfoliation_energy_meV_per_atom": 92, "layer_band_gap_eV": 0.67, "layer_gap_is_direct": false, "layer_least_direct_gap_eV": 1.22, "layer_valence_top_at": "a point 0.3 of the way from Γ to K", "layer_conduction_bottom_at": "Γ", "layer_band_gap_hse06_eV": 0.9, "layer_band_gap_with_spin_orbit_eV": 0.54, "layer_ionisation_energy_eV": 5.73, "layer_electron_affinity_eV": 5.07, "layer_magnetic_order": "none", "layer_thickness_between_outermost_nuclei_Å": 3.32, "layer_strain_when_freed_percent": -0.4, "layer_spacing_in_the_crystal_Å": 6.11, "shortest_contact_between_layers_Å": 3.59}, "ground_state": {"method": "r²SCAN+rVV10", "program": "dft", "energy_above_hull_meV_per_atom": 12, "magnetic_order": "none"}, "notes_on_the_results": {"notes": ["Where the edges lie is less sure than the gap, since other valleys may come close.", "In HSE06, by the DFT code, at the same positions and without spin–orbit coupling, the layer's gap is 0.90 eV, indirect by 0.59 eV. The crystal's gap in HSE06 is 0.33 eV.", "In the DFT code's r²SCAN+rVV10, the layer's gap is 0.54 eV with spin–orbit coupling and 0.67 eV without.", "The remaining notes are on the crystal's structure and ground state.", "The crystal lies 12 meV per atom above another structure of this formula, one from the Materials Project in space group C2, whose strongest bonds, judged by their lengths, form chains.", "In r²SCAN+rVV10, a gap as narrow as this crystal's is often half the real one, or less."]}, "run_times": {"this_property": ["r²SCAN+rVV10 single point, 8 runs (3 atoms): from 7 s to 14 s (both of those: 384 k-points) on 4 vCPUs (AMD EPYC), summing to 79 s.", "r²SCAN+rVV10 relaxation in a fixed cell, 3 runs (3 atoms, 64 k-points, cell with vacuum, 4 steps): 5 to 11 s each on 4 vCPUs (AMD EPYC), summing to 25 s.", "r²SCAN+rVV10 single point with band energies, 6 runs (3 atoms, 64 k-points, cell with vacuum): from 14 s (bands at 84 k-points) to 22 s (bands at 96 k-points) on 4 vCPUs (AMD EPYC), summing to 1.8 min.", "HSE06 single point with band energies, 4 runs (3 atoms): from 18 s (98 k-points, bands at 5 k-points, cell with vacuum) to 23 s (240 k-points, bands at 3 k-points) on 16 vCPUs (AMD EPYC), summing to 82 s.", "r²SCAN+rVV10+SOC single point with band energies (3 atoms, 98 k-points, bands at 13 k-points, cell with vacuum): 18 s on 4 vCPUs (AMD EPYC).", "r²SCAN+rVV10+SOC single point with band energies (3 atoms, 98 k-points, with a search for the band edges over many further k-points, cell with vacuum): 9 s on 16 vCPUs (AMD EPYC).", "Together these used 40 vCPU-minutes."]}}